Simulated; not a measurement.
{"formula": "ThIr2Zn2", "space_group": "P4/mmm", "property": "Bader charges", "method": {"name": "r²SCAN, with Bader's analysis of the density", "program": "our DFT code", "known_error": "In our tests on over 100 crystals, our DFT code's and VASP's mean charges of an element differed by 0.01 e in the median, and by about 0.3 e at most, in perchlorates, where our DFT code's match a calculation with all the electrons."}, "notes": ["A Bader charge is not an oxidation state: in a salt it's usually smaller, and in an alloy it also counts how the atoms share the space.", "Our own script averages the atoms' charges, and gives any maximum of the density on a bond between two like atoms of a non-metal or metalloid to those atoms.", "Electrons between the atoms, as in an electride, count as an atom's unless the density has a maximum there.", "The values leave out spin–orbit coupling."], "values": {"mean_charges_e": {"Th": 1.96, "Ir": -1.28, "Zn": 0.3}, "mean_basin_volumes_Å3": {"Th": 20.8, "Ir": 22.2, "Zn": 13.5}}, "structure": {"cell": {"a": 3.971, "c": 5.85}, "sites": [["Th", "1a", 0, 0, 0], ["Ir", "2h", 0.5, 0.5, 0.2242], ["Zn", "2e", 0, 0.5, 0.5]], "relaxed_in": "r²SCAN", "starting_structure": "a calculated one from the Alexandria database"}, "ground_state": {"method": "r²SCAN", "program": "our DFT code", "energy_above_hull_meV_per_atom": 0, "magnetic_order": "none"}, "run_times": {"this_property": ["Our DFT code, r²SCAN single point with Bader charges (5 atoms, 972 k-points): 22 s on 4 vCPUs (Intel Xeon)."]}}